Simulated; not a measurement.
{"material": "amorphous Ge₄₄Sb₂₅Se₃₁", "family": "infrared chalcogenide glasses", "design": {"base": "Ge", "second": "Se", "second_percent": 31, "third": "Sb", "third_percent": 25, "fourth": null, "fourth_percent": 0}, "nominal_atomic_percent": {"Ge": 44.0, "Sb": 25.0, "Se": 31.0}, "method": "One cell of this glass, which learned potentials quenched from the melt and DFT then relaxed. One cell's values scatter about the glass's. The melts were cooled under a load, which was chosen to bring six trial glasses near their measured densities. So fast a quench leaves more disorder than a real glass has, and the composition may really crystallise or unmix. VASP then calculated the cells in r²SCAN+rVV10 at one k-point, without spin. A cell counts as relaxed if no force is over 0.15 eV/Å. A learned potential proposes how the ions follow a strain or a field, and directions in which it slides are pinned. That can leave one cell's modulus a fifth too high. The moduli are Voigt's averages, an upper bound. Neighbours are counted within 0.4 Å of the sum of their covalent radii but not across four-membered rings, and their means are over the atoms. The mean bond length averages each kind of bond's median. The formation energy is from the elements' crystals and molecules, whose runs had their own cutoff and k-meshes, with no correction. The electrons' responses are plain r²SCAN's. The spectrum is of independent electrons on a finer mesh, with the empty bands raised by HSE06's shift. Tauc's line is fitted where α is 100,000 to 400,000 per cm. The index is at 1550 nm, from that spectrum alone. The index leaves out the defects' absorption, below the Tauc gap or under 0.25 eV in r²SCAN. A nearly gapless cell's index can be a fifth from the others'.", "check_against_measurements": {"summary": "Against measurements on chalcogenide films and glasses, this method's mean error, and its root-mean-square error in a change, were: density 3% low and 4% (32 cases, and 1 with no value); Young's modulus 14% low and 20% (32 cases); index 7% high and 11% (18 cases); dielectric constant κ 4% high and 24% (8 cases, and 2 with no value); Tauc gap 22% low and 29% (27 cases). Over amorphous materials of all sorts, they were 1% high and 2% for 50 bond lengths, and 1% high and 13% for 53 coordination numbers. Between like materials the Tauc gap did no better than predicting no change. There were too few cases to judge dielectric constant κ. No formation energy or thermal conductivity was compared.", "properties": {"density": {"bar": "met", "least_change_taken_as_resolved": "10%"}, "Young's modulus": {"bar": "missed, with an error in a change of 20%, against a bar of 13% and 44% for predicting no change", "least_change_taken_as_resolved": "22%"}, "refractive index": {"bar": "missed, with an error in a change of 11%, against a bar of 3.5% and 22% for predicting no change", "least_change_taken_as_resolved": "13%"}, "mean bond length": {"bar": "missed, with an error in a change of 2.7% among films, against a bar of 2% and 22% for predicting no change", "least_change_taken_as_resolved": "4%"}, "mean coordination number": {"bar": "missed, with an error in a change of 13% (15% among films), against a bar of 10% and 69% for predicting no change", "least_change_taken_as_resolved": "17%"}}, "failed": {"Tauc gap, between like materials": "an error in a change of 29%, against a bar of 9% and 24% for predicting no change"}}, "atoms_in_the_cell": {"Ge": 45, "Sb": 26, "Se": 32}, "density_g_per_cm3": 5.214, "youngs_modulus_gpa": 39.922, "mean_coordination": 3.204, "mean_bond_length_angstrom": 2.574, "formation_energy_ev_per_atom": -0.011, "static_dielectric_constant": 25.797, "refractive_index": 4.506, "tauc_gap_ev": 0.514, "bulk_modulus_gpa": 28.373, "shear_modulus_gpa": 15.773, "electronic_dielectric_constant": 16.673, "hse06_gap_between_levels_at_gamma_ev": 0.831, "failures": [], "structure_from_the_learned_potential": {"cubic_cell_side_angstrom": 14.17, "positions_angstrom": {"Ge": [[5.929, 12.692, 4.214], [3.772, 4.304, 6.895], [5.611, 12.845, 9.661], [13.231, 12.111, 4.888], [6.072, 5.901, 3.749], [11.092, 11.885, 11.164], [13.387, 10.472, 8.1], [3.621, 6.867, 0.016], [8.719, 8.551, 3.031], [5.808, 3.35, 1.307], [12.09, 13.445, 9.478], [10.245, 2.37, 9.881], [9.98, 4.474, 8.373], [9.611, 4.741, 4.576], [3.282, 11.333, 0.631], [8.327, 8.15, 6.544], [7.992, 6.061, 8.017], [6.188, 8.109, 10.614], [4.291, 1.123, 11.731], [4.376, 1.963, 9.418], [10.351, 8.61, 1.097], [13.352, 0.365, 1.989], [0.61, 6.871, 8.159], [3.922, 9.253, 4.297], [12.277, 0.201, 5.667], [0.295, 2.526, 2.351], [10.637, 13.736, 7.533], [3.806, 10.371, 12.581], [0.826, 5.389, 11.872], [4.373, 2.788, 13.555], [10.568, 0.738, 13.612], [4.303, 4.377, 3.027], [4.729, 10.038, 2.113], [12.864, 4.413, 1.78], [11.32, 0.405, 3.354], [10.244, 6.101, 12.08], [11.846, 6.048, 8.992], [5.638, 5.191, 8.296], [9.892, 1.645, 1.762], [13.348, 11.726, 13.964], [3.388, 10.976, 6.091], [7.256, 6.903, 1.837], [1.194, 2.749, 4.68], [7.695, 11.573, 9.018], [5.497, 8.198, 0.76]], "Sb": [[9.277, 12.631, 13.02], [3.201, 11.789, 10.421], [6.34, 9.641, 12.818], [10.19, 4.267, 1.976], [12.869, 7.83, 0.809], [6.978, 11.358, 2.199], [8.95, 11.916, 6.609], [12.699, 5.462, 13.442], [13.287, 0.232, 13.481], [1.919, 8.499, 12.943], [2.265, 6.375, 6.087], [6.222, 13.511, 0.477], [4.959, 5.218, 12.572], [4.01, 6.776, 9.858], [3.874, 2.484, 4.904], [9.955, 12.271, 3.284], [7.267, 1.282, 2.292], [10.865, 11.263, 0.772], [3.589, 9.449, 8.504], [2.224, 5.784, 1.985], [7.495, 4.973, 0.008], [10.511, 9.713, 7.571], [3.453, 13.863, 1.344], [0.976, 10.124, 1.133], [9.515, 9.974, 10.255], [1.958, 3.274, 0.333]], "Se": [[0.879, 8.985, 9.321], [5.889, 11.297, 6.094], [0.354, 10.406, 5.948], [2.003, 8.138, 3.417], [11.727, 7.622, 10.738], [8.003, 6.549, 10.413], [0.252, 1.14, 6.212], [3.644, 13.206, 3.956], [12.921, 10.553, 11.951], [13.988, 4.938, 9.528], [12.666, 7.195, 7.064], [6.42, 0.075, 11.409], [6.449, 9.441, 8.577], [13.057, 6.483, 3.01], [11.646, 10.5, 4.13], [9.599, 2.484, 12.233], [7.223, 0.488, 4.744], [2.534, 3.185, 8.616], [2.613, 13.852, 12.4], [10.863, 3.628, 6.285], [0.799, 2.94, 12.252], [4.816, 0.161, 7.928], [0.04, 12.691, 8.826], [0.282, 4.809, 5.475], [12.506, 1.579, 9.966], [9.904, 7.153, 4.763], [0.466, 12.769, 3.0], [7.314, 4.271, 5.052], [5.495, 7.603, 5.337], [8.929, 0.916, 8.508], [9.219, 8.008, 13.28], [6.284, 3.36, 9.696]]}}, "structure_relaxed_by_dft": {"cubic_cell_side_angstrom": 14.185, "positions_angstrom": {"Ge": [[5.944, 12.675, 4.233], [3.737, 4.431, 6.847], [5.637, 12.88, 9.754], [13.325, 12.08, 4.897], [6.014, 5.986, 3.772], [11.106, 11.927, 11.107], [13.472, 10.676, 8.315], [3.687, 6.823, 14.177], [8.939, 8.559, 3.046], [6.024, 3.352, 1.294], [12.239, 13.587, 9.579], [10.244, 2.404, 9.964], [9.902, 4.526, 8.5], [9.594, 4.729, 4.701], [3.113, 11.271, 0.683], [8.3, 8.148, 6.382], [7.979, 6.165, 7.998], [6.193, 8.195, 10.696], [4.379, 1.239, 11.723], [4.371, 1.998, 9.365], [10.481, 8.524, 0.994], [13.338, 0.269, 2.0], [0.605, 6.94, 8.179], [3.666, 9.345, 4.263], [12.3, 0.117, 5.649], [0.268, 2.424, 2.361], [10.747, 13.681, 7.629], [3.808, 10.411, 12.66], [0.345, 5.605, 11.933], [4.576, 2.86, 13.564], [10.55, 0.776, 13.635], [4.429, 4.313, 2.952], [4.645, 10.049, 2.129], [12.797, 4.262, 1.846], [11.295, 0.195, 3.349], [10.177, 6.161, 11.918], [11.816, 6.139, 8.965], [5.597, 5.33, 8.268], [9.91, 1.54, 1.807], [13.5, 11.88, 13.943], [3.371, 11.105, 6.111], [7.3, 6.994, 1.932], [1.209, 2.702, 4.66], [7.681, 11.564, 9.096], [5.508, 8.226, 0.787]], "Sb": [[9.336, 12.619, 13.042], [3.243, 11.851, 10.514], [6.359, 9.744, 12.902], [10.136, 4.163, 2.126], [12.855, 7.452, 0.392], [6.913, 11.366, 2.152], [8.851, 11.972, 6.69], [12.275, 4.808, 13.431], [13.234, 0.433, 13.517], [2.005, 8.398, 12.841], [2.1, 6.376, 5.993], [6.065, 13.48, 0.458], [5.14, 5.258, 12.569], [3.996, 6.886, 9.892], [3.903, 2.56, 4.941], [10.003, 11.991, 3.323], [7.292, 1.179, 2.239], [10.986, 11.243, 0.719], [3.544, 9.52, 8.565], [2.314, 5.638, 1.927], [7.637, 5.133, 0.039], [10.361, 9.655, 7.506], [3.327, 13.839, 1.379], [0.887, 9.825, 1.061], [9.537, 9.95, 10.265], [2.098, 3.207, 0.383]], "Se": [[0.956, 8.994, 9.441], [5.986, 11.142, 6.004], [0.533, 10.581, 6.13], [1.671, 8.384, 3.294], [11.771, 7.712, 10.757], [7.936, 6.534, 10.461], [0.314, 1.013, 6.15], [3.633, 13.19, 4.021], [12.963, 10.66, 11.949], [13.926, 4.962, 9.473], [12.688, 7.33, 7.067], [6.525, 0.219, 11.357], [6.45, 9.446, 8.603], [13.179, 6.436, 2.777], [11.8, 10.362, 4.229], [9.438, 2.472, 12.251], [7.242, 0.484, 4.712], [2.51, 3.194, 8.528], [2.744, 13.937, 12.496], [10.779, 3.592, 6.427], [1.47, 3.395, 12.091], [4.786, 0.094, 7.97], [0.235, 12.896, 9.065], [0.168, 4.718, 5.412], [12.537, 1.746, 10.058], [10.11, 7.087, 4.773], [0.462, 12.63, 2.923], [7.272, 4.448, 5.204], [5.055, 7.569, 5.313], [9.022, 0.816, 8.654], [9.137, 7.967, 13.278], [6.326, 3.355, 9.418]]}}, "run_times": ["melt and quench on a learned NEP in LAMMPS, and an anneal on PET-MAD-S 1.6, 6 runs (97 to 103 atoms): 957 to 1,499 s each on 4 vCPUs (AMD EPYC).", "r²SCAN+rVV10 relaxation in VASP, 6 runs (97 to 103 atoms): 545 to 1,735 s each on 16 vCPUs (AMD EPYC).", "r²SCAN response to a field in VASP, with no result: 9,550 s on 16 vCPUs (AMD EPYC).", "r²SCAN+rVV10 elastic constants in VASP, 6 runs (97 to 103 atoms): 728 to 1,429 s each on 16 vCPUs (AMD EPYC).", "HSE06 levels in VASP, 4 runs (97 to 103 atoms): 127 to 262 s each on 16 vCPUs (AMD EPYC).", "r²SCAN optical spectrum in VASP, 4 runs (97 to 103 atoms): 606 to 827 s each on 16 vCPUs (AMD EPYC).", "r²SCAN response to a field in VASP, 3 runs (97 to 103 atoms): 1,941 to 5,435 s each on 16 vCPUs (AMD EPYC).", "r²SCAN+rVV10 force constants in VASP, 2 runs (97 to 103 atoms): 530 to 867 s each on 16 vCPUs (AMD EPYC)."]}